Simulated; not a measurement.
{"material": "amorphous Sb₁₀Te₈₂Se₈", "family": "selector and phase-change alloys", "design": {"base": "Te", "second": "Sb", "second_percent": 10, "third": "Se", "third_percent": 8, "fourth": null, "fourth_percent": 0}, "nominal_atomic_percent": {"Sb": 10.0, "Se": 8.0, "Te": 82.0}, "method": "One cell of this glass. A learned potential (a NEP) made a melt of about 100 atoms at 1400 K. The DFT code then cooled it on r²SCAN+rVV10's own forces, from 1200 to 300 K at 14 K/ps under 0.3 GPa, at Γ, with large-core PAW datasets, a cutoff of 300 eV, a smearing of 0.15 eV, steps of 10 fs and a loose convergence of the electrons. It then relaxed the atoms and the volume at 0 K, with its usual datasets. One cell's values scatter about the glass's. The load was chosen to bring six trial glasses near their measured densities when a learned potential cooled them. So fast a quench leaves more disorder than a real glass has, and the composition may really crystallise or unmix. The DFT code calculated the cells in r²SCAN+rVV10 at Γ, without spin. A cell counts as relaxed if no force is over 0.15 eV/Å. A learned potential proposes how the ions follow a strain or a field, and directions in which it slides are pinned. That can leave one cell's modulus a fifth too high. The moduli are Voigt's averages, an upper bound. Neighbours are counted within 0.4 Å of the sum of their covalent radii but not across four-membered rings, and their means are over the atoms. The mean bond length averages each kind of bond's median. The formation energy is from the elements' crystals, in the same build and at the same cutoff but on their own k-meshes, with no correction. The electrons' responses are plain r²SCAN's. ε∞ and the Born charges are by perturbation theory, on a shifted 2×2×2 mesh. The spectrum is the DFT code's, of independent electrons on a 2×2×2 mesh, with the empty bands raised by HSE06's shift. Tauc's line is fitted where α is 100,000 to 400,000 per cm. The index is at 1550 nm, from that spectrum alone. The index leaves out the defects' absorption, below the Tauc gap or under 0.25 eV in r²SCAN. From that cut up to the foot of the range of Tauc's fit, or to 0.2 eV above the cut if that is higher, ε₂ is capped by a curve of Tauc's form, (1 − cut/E)², which is scaled to meet the spectrum there, so that ε₂ falls to zero with no step. That shape is a choice. The cut, and the share of ε₂ that the cap keeps, are the whole glass's. A nearly gapless cell's index can be a fifth from the others'. In plain r²SCAN this cell's gap is 0.68 eV at Γ, but 0.48 eV on the spectrum's mesh, so a gap at Γ overstates its band gap.", "check_against_measurements": "None of these values has been checked against measurements.", "atoms_in_the_cell": {"Sb": 10, "Se": 8, "Te": 82}, "density_g_per_cm3": 5.682, "youngs_modulus_gpa": null, "mean_coordination": 2.32, "mean_bond_length_angstrom": 2.806, "formation_energy_ev_per_atom": 0.068, "static_dielectric_constant": 44.67, "refractive_index": 4.602, "tauc_gap_ev": 0.735, "bulk_modulus_gpa": null, "shear_modulus_gpa": null, "electronic_dielectric_constant": 18.354, "hse06_gap_between_levels_at_gamma_ev": 0.946, "failures": [], "structure_relaxed_by_dft": {"cubic_cell_side_angstrom": 15.324, "positions_angstrom": {"Sb": [[6.577, 8.634, 14.595], [10.562, 8.791, 14.482], [12.095, 15.249, 11.283], [4.912, 1.528, 5.447], [0.668, 0.835, 3.882], [1.75, 4.474, 5.506], [12.846, 2.522, 6.169], [2.216, 6.225, 10.9], [10.513, 4.236, 3.605], [10.545, 8.889, 10.065]], "Se": [[4.121, 4.587, 11.865], [8.575, 9.699, 0.613], [0.707, 6.053, 7.417], [3.228, 10.141, 11.532], [7.469, 10.813, 11.6], [15.295, 1.564, 6.369], [13.157, 9.772, 9.514], [3.045, 2.299, 3.807]], "Te": [[13.559, 6.379, 0.724], [7.083, 3.968, 15.3], [2.995, 14.131, 13.287], [7.663, 7.762, 10.378], [4.723, 0.6, 1.479], [6.858, 13.886, 7.168], [0.427, 9.58, 10.771], [7.174, 10.932, 7.162], [9.893, 10.804, 4.088], [8.486, 13.253, 3.819], [0.258, 9.965, 7.179], [2.738, 14.657, 7.972], [2.716, 11.752, 14.654], [10.797, 6.56, 1.015], [14.406, 14.033, 0.669], [12.758, 12.266, 10.102], [2.916, 3.455, 0.318], [8.321, 5.157, 9.464], [12.787, 3.892, 8.916], [4.105, 0.424, 10.28], [11.679, 6.611, 11.579], [6.865, 1.105, 3.371], [10.412, 7.438, 4.043], [13.422, 4.694, 4.473], [6.105, 4.293, 5.837], [13.781, 6.47, 9.79], [7.401, 12.678, 15.118], [2.631, 3.014, 7.785], [0.167, 5.648, 12.795], [11.912, 2.108, 0.857], [12.304, 10.673, 0.74], [8.35, 6.985, 13.186], [6.178, 13.117, 11.284], [4.69, 12.654, 2.452], [1.539, 13.05, 5.137], [9.851, 4.043, 6.395], [4.11, 8.315, 7.86], [11.659, 11.434, 6.055], [8.625, 1.483, 6.141], [9.622, 11.357, 8.308], [1.633, 12.655, 9.555], [14.796, 2.93, 2.391], [0.802, 1.025, 0.559], [13.367, 11.406, 13.604], [5.013, 4.281, 8.623], [13.399, 2.098, 12.481], [2.788, 10.345, 6.261], [10.695, 1.418, 3.333], [6.105, 15.091, 14.549], [13.298, 14.202, 3.212], [5.301, 9.853, 2.844], [4.459, 13.591, 5.091], [4.05, 6.048, 4.937], [6.349, 1.676, 9.297], [11.395, 14.723, 7.127], [2.971, 2.632, 13.002], [8.04, 14.396, 9.671], [4.946, 10.413, 9.456], [1.897, 12.62, 1.868], [9.717, 1.837, 14.481], [14.732, 8.953, 13.223], [1.518, 5.9, 15.177], [5.485, 6.268, 0.47], [9.435, 13.739, 1.297], [7.784, 7.102, 3.327], [14.834, 2.456, 10.176], [7.548, 7.792, 7.249], [0.719, 14.217, 11.648], [6.849, 2.927, 12.664], [10.068, 14.732, 13.145], [3.824, 7.853, 12.499], [7.467, 4.238, 3.129], [10.268, 7.424, 7.031], [14.273, 11.855, 4.327], [14.668, 7.608, 5.925], [10.743, 1.278, 9.146], [13.853, 13.835, 8.073], [10.001, 10.959, 12.23], [3.271, 8.678, 1.417], [1.45, 7.867, 3.521], [9.278, 3.83, 11.678], [14.406, 8.773, 1.985]]}}, "notes_on_the_results": {"why_null": "Values of youngs_modulus_gpa, bulk_modulus_gpa and shear_modulus_gpa that aren't known to be sound are left out."}, "run_times": ["melt and quench on a learned NEP in LAMMPS, and an anneal on PET-MAD-S 1.6, of which only 4 hot melts are used here, 6 runs (100 atoms): 631 to 979 s each on 4 vCPUs (AMD EPYC, Intel Xeon).", "r²SCAN+rVV10 dynamics in the DFT code, for one of a quench's four stages, 16 runs (100 atoms): 185 to 320 s each on one H100.", "r²SCAN+rVV10 relaxation, 4 runs (100 atoms): 131 to 241 s each on 8 vCPUs (AMD EPYC).", "r²SCAN optical spectrum and HSE06 levels in the DFT code, 4 runs (100 atoms): 136 to 323 s each on 16 vCPUs (AMD EPYC, Intel Xeon).", "r²SCAN+rVV10 elastic constants in the DFT code, with the ions' moves proposed by the learned potential PET-MAD-S 1.6, 4 runs (100 atoms): 202 to 595 s each on 16 vCPUs (AMD EPYC, Intel Xeon).", "r²SCAN response to a field in the DFT code, 2 runs (100 atoms): 30 to 40 s each on one H100.", "r²SCAN+rVV10 force constants in the DFT code, along moves proposed by the learned potential PET-MAD-S 1.6, 2 runs (100 atoms): 139 to 206 s each on 16 vCPUs (AMD EPYC, Intel Xeon)."]}